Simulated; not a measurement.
{"formula": "CsDyZnTe3", "space_group": "Cmcm", "property": "relaxed structure and ground state", "method": {"name": "vdW-DF2", "program": "VASP 6.6.1", "in_general": "The crystal is relaxed with density functional theory in VASP, a plane-wave PAW code, using vdW-DF2, a nonlocal van der Waals functional, with spin. DFT starts from a learned potential's guess (PET-MAD or PET-OMat) where that lies near the starting structure, and from the starting structure too where the guess goes far. A few collinear magnetic orders are tried wherever a moment survives, and the relaxation keeps the starting symmetry unless such an order lowers it. All this is at 0 K, for perfectly ordered crystals, without zero-point energy, spin–orbit coupling or a Hubbard U. VASP gives the energies, forces and stresses, and our own optimiser moves the atoms and the cell, with the stress corrected for the finite cutoff.", "caveats": ["Holding 4f in the core can leave false steps in formation energy against La and Lu, which keep it in the valence. We haven't measured them in vdW-DF2. A frozen 4f shell overstates the lanthanides' contraction. In our r²SCAN tests against measured cells, insulators' volumes were typically 2% too large with Pr or Nd and 1 to 2% too small with Dy to Tm, against 0.5% too large with Y, La or Lu.", "Spin–orbit coupling, which is left out, may narrow this gap. In our tests on 257 tellurides, pooled over methods from PBE and r²SCAN to hybrids and G₀W₀, it took 0.2 eV off the gap in the median, and up to 0.6.", "Our PAW files hold the 4f electrons of Dy in the core, as those of a trivalent ion, so its 4f moments and levels are left out unless a method treats that shell by name."]}, "notes": ["Dy is calculated as trivalent, with its 4f electrons held in the core, so their moment and levels are left out.", "Holding 4f in the core can leave false steps in formation energy against La and Lu, which keep it in the valence. We haven't measured them in vdW-DF2. A frozen 4f shell overstates the lanthanides' contraction. In our r²SCAN tests against measured cells, insulators' volumes were typically 2% too large with Pr or Nd and 1 to 2% too small with Dy to Tm, against 0.5% too large with Y, La or Lu."], "structure": {"cell": {"a": 4.578, "b": 17.235, "c": 12.055}, "sites": [["Cs", "4c", 0, 0.2557, 0.25], ["Dy", "4a", 0, 0, 0], ["Zn", "4c", 0, 0.5427, 0.25], ["Te", "4c", 0, 0.942, 0.25], ["Te", "8f", 0, 0.3777, 0.5553]], "relaxed_in": "vdW-DF2", "starting_structure": "a measured one from the Crystallography Open Database", "before_relaxation": {"space_group": "Cmcm", "cell": {"a": 4.384, "b": 16.709, "c": 11.619}, "sites": [["Cs", "4c", 0, 0.2558, 0.25], ["Dy", "4a", 0, 0, 0], ["Zn", "4c", 0, 0.5395, 0.25], ["Te", "4c", 0, 0.9411, 0.25], ["Te", "8f", 0, 0.3773, 0.5566]]}}, "values": {"volume_Å3_per_atom": 39.63, "density_g_per_cm3": 5.19, "formation_energy_eV_per_atom": -1.153, "band_gap_eV": 1.27, "least_direct_gap_eV": 1.27, "magnetic_order_without_4f_moments": "none"}, "measured": ["Measured at 153 K: a = 4.384 Å, b = 16.709 Å and c = 11.619 Å (Yao et al., Inorganic Chemistry, 2004; COD 4312033). The relaxed volume is 11.8% larger. In the measured cell, the relaxed fractional coordinates put every atom within 0.06 Å of its measured place."], "notes_on_the_results": {"notes": ["Relaxed CsDyZnTe₃: space group Cmcm, 12 atoms in the primitive cell, 39.63 Å³ per atom, 5.19 g/cm³", "Neighbours: Cs has 8 Te (2 at 3.94, 4 at 4.01 and 2 at 4.24 Å). Dy has 6 Te at 3.18 Å [DyTe₆ octahedron]. Zn has 4 Te (2 at 2.72 and 2 at 2.87 Å) [ZnTe₄ tetrahedron, angles 106 to 119°]. Te1 has 2 Zn at 2.87 Å (106° apart), 2 Dy at 3.18 Å and 2 Cs at 3.94 Å. Te2 has 1 Zn at 2.72 Å, 2 Dy at 3.18 Å and 3 Cs (2 at 4.01 and 1 at 4.24 Å). The shortest Dy–Zn distance is 3.86 Å.", "Formation energy: −1.153 eV per atom, from bcc Cs (space group Im-3m), hcp Dy (space group P6_3/mmc), hcp Zn (space group P6_3/mmc) and trigonal Te (space group P3_121).", "Magnetism: no moments survive from a start with parallel spins. Dy's 4f moment is left out, since its 4f electrons are held in the core.", "Band gap (vdW-DF2): 1.27 eV, direct, at Γ. Spin–orbit coupling, which is left out, may narrow this gap. In our tests on 257 tellurides, pooled over methods from PBE and r²SCAN to hybrids and G₀W₀, it took 0.2 eV off the gap in the median, and up to 0.6."]}, "run_times": {"this_calculation": ["VASP, vdW-DF2 single point (12 atoms, 10 k-points, spin-polarised, light settings): 64 s on 16 vCPUs (Intel Xeon).", "The learned potential PET-OMat, finite-difference Hessian to precondition DFT's relaxation, 2 runs (12 atoms): 8 to 9 s each on 4 vCPUs (AMD EPYC).", "VASP, vdW-DF2 relaxation, 2 runs (12 atoms): 8.1 min (81 k-points, 3 steps) and 9.1 min (10 k-points, 5 steps) on 16 vCPUs (Intel Xeon).", "VASP, vdW-DF2 single point with band energies (12 atoms, 24 k-points, bands at 52 k-points): 3.7 min on 16 vCPUs (AMD EPYC).", "Together these used 5.9 vCPU-hours."]}}